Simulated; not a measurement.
{"formula": "LiCuGa2Se4", "space_group": "I-42m", "property": "effective masses", "method": {"name": "r²SCAN without spin–orbit coupling or phonons, as the bare bands' conductivity masses, averaged over each edge's carriers at 300 K", "program": "The DFT code and BoltzTraP2 26.3.1"}, "notes": ["A carrier's mass is the harmonic mean over directions.", "The distance to the next band is the least at one k-point, among the states within 0.1 eV of the edge.", "Spin–orbit coupling splits a degenerate valence top, and can make the holes' density-of-states mass lighter.", "The remaining notes are on the crystal's structure and ground state.", "r²SCAN puts Cu's and Ag's filled d levels too high, so such a compound's gap is typically 0.6 to 1.1 eV too narrow, and can close."], "caution": "Some of these results are doubtful; see the notes after them.", "structure": {"cell": {"a": 5.542, "c": 11.623}, "sites": [["Li", "2a", 0, 0, 0], ["Cu", "2b", 0, 0, 0.5], ["Ga", "4d", 0, 0.5, 0.25], ["Se", "8i", 0.2447, 0.2447, 0.3744]], "relaxed_in": "r²SCAN", "starting_structure": "a calculated one from the Alexandria database"}, "values": {"electron_mass_mₑ": 0.17, "electron_masses_by_direction_mₑ": {"in the ab plane": 0.16, "along c": 0.19}, "electron_density_of_states_mass_mₑ": 0.16, "effective_density_of_conduction_states_at_300_K_per_cm3": 1.6e+18, "conduction_bottom_at": "Γ", "distance_to_the_next_conduction_band_eV": 1.37, "hole_mass_mₑ": 0.89, "hole_masses_by_direction_mₑ": {"in the ab plane": 0.83, "along c": 1.1}, "hole_density_of_states_mass_mₑ": 2.2, "effective_density_of_valence_states_at_300_K_per_cm3": 8.3e+19, "valence_top_at": "Γ", "distance_to_the_next_valence_band_eV": 0.0}, "ground_state": {"method": "r²SCAN", "program": "dft", "energy_above_hull_meV_per_atom": 20, "magnetic_order": "none"}, "notes_on_the_results": {"notes": ["Two bands meet at the valence top, to within 5 meV.", "The gap of these bands, 0.89 eV, is well under HSE06's with spin–orbit coupling, 1.53, so a light band's mass is probably too light."], "on_the_method": {"known_error": "These bands' gap is far from HSE06's, which our tests don't cover, and a light band's mass can then be off by a factor of two or more."}}, "run_times": {"this_property": ["r²SCAN single point with band energies (8 atoms, 147 k-points, bands at 38 k-points): 15 s on 4 vCPUs (Intel Xeon).", "r²SCAN single point with band energies, 5 runs (8 atoms, 147 k-points): from 13 s (bands at 217 k-points) to 35 s (bands at 320 k-points) on 16 vCPUs (Intel Xeon), summing to 1.7 min.", "BoltzTraP2, band interpolation and Boltzmann transport (8 atoms, 4 bands, 639 irreducible k-points): 14 s on 4 vCPUs (Intel Xeon).", "Together these used 29 vCPU-minutes."]}}